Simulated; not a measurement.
{"formula": "Mg3ZnSe4", "space_group": "P-43m", "property": "lattice thermal conductivity", "of": {"temperature_K": 600}, "method": {"name": "the phonons' Boltzmann equation with three-phonon, four-phonon and isotope scattering, and wave-like tunnelling between branches, on forces from r²SCAN+rVV10", "program": "The DFT code, phono3py 4.13 and FourPhonon 1.3, with our own scripts for the force constants", "known_error": "In our test of r²SCAN near 300 K on 44 crystals that are bonded in three dimensions, it lay typically 13% above single crystals' measured values and 50% above polycrystals', and one in ten was off by a factor of 2."}, "notes": ["Mg and Zn are ordered here on sites with like surroundings, over which a real sample may mix them at random. The conductivity is the ordered model's. Scattering by disorder is left out, so the disordered alloy's may be several times lower, above all where it mixes unlike masses.", "The conductivity is a mean over directions, for the perfect lattice as it is at 0 K, whether or not that survives to this temperature.", "The force constants were fitted to the forces in 78 randomly displaced supercells, with Born charges found by perturbation theory with r²SCAN.", "The strongest bonds set the cubic forces' share, which says little of a loosely held atom.", "The carriers' medians are weighted by the heat that each mode carries, and that of the free path needn't be the product of the other two. These medians follow whichever modes still carry the heat, so more scattering can raise them.", "Branches are counted from the lowest at each wavevector.", "The phonons' mesh has 1,331 wavevectors, and a listed mode's share of the heat is that of all its equivalent wavevectors together. The modes nearest Γ also stand for the longer waves that the mesh misses, so their shares, and those of the lowest frequencies, depend on the mesh. The four-phonon rates are sampled at random, so the lifetime and share of a mode that is scattered mostly that way can be far off.", "Tunnelling between branches is in the conductivity, and is left out of the shares of the heat and of the medians. Tunnelling isn't calculated again for any figure in grains, with one isotope or without four-phonon scattering.", "The grains' walls are taken to scatter every phonon.", "Wavevectors q are in the reciprocal axes of the conventional cell.", "The remaining notes are on the crystal's structure and ground state.", "The gap in r²SCAN+rVV10 is typically 20 to 30% too narrow, by our tests."], "values": {"conductivity_W_per_m_K": 6.8, "isotopically_pure_conductivity_W_per_m_K": 6.9, "conductivity_in_100_nm_grains_W_per_m_K": 4.1, "lattice_thermal_diffusivity_mm2_per_s": 4.2, "isochoric_heat_capacity_MJ_per_m3_K": 1.62, "heat_carriers": {"median_free_path_nm": 56, "median_speed_km_per_s": 2.4, "median_lifetime_ps": 22, "percent_of_heat_capacity_that_carries_half_the_heat": 1.7}, "frequency_below_which_heat_is_carried_cm-1": {"50%": 45, "90%": 101}, "percent_of_heat_by_frequency_cm-1": {"0 to 20": 13, "20 to 40": 30, "40 to 60": 24, "60 to 80": 14, "80 to 100": 9, "100 to 120": 4, "120 to 140": 3, "over 140": 4}, "percent_of_heat_by_branch": {"1": 25, "2": 27, "3": 22, "4": 2, "5": 3, "6": 4, "7 to 24": 18}, "modes_that_carry_the_most_heat": [{"branch": 3, "at": "q = (1/11, 1/11, 0)", "equivalent_wavevectors": 12, "frequency_cm-1": 34, "speed_km_per_s": 4.5, "lifetime_ps": 66, "percent_of_heat": 6.1}, {"branch": 2, "at": "q = (1/11, 0, 0)", "equivalent_wavevectors": 6, "frequency_cm-1": 14, "speed_km_per_s": 2.6, "lifetime_ps": 290, "percent_of_heat": 5.1}, {"branch": 1, "at": "q = (1/11, 0, 0)", "equivalent_wavevectors": 6, "frequency_cm-1": 14, "speed_km_per_s": 2.6, "lifetime_ps": 290, "percent_of_heat": 5.1}, {"branch": 3, "at": "q = (1/11, 0, 0)", "equivalent_wavevectors": 6, "frequency_cm-1": 22, "speed_km_per_s": 4.2, "lifetime_ps": 94, "percent_of_heat": 4.4}, {"branch": 3, "at": "q = (2/11, 1/11, 0)", "equivalent_wavevectors": 24, "frequency_cm-1": 52, "speed_km_per_s": 4.2, "lifetime_ps": 24, "percent_of_heat": 2.9}, {"branch": 1, "at": "q = (2/11, 1/11, 0)", "equivalent_wavevectors": 24, "frequency_cm-1": 23, "speed_km_per_s": 2.6, "lifetime_ps": 50, "percent_of_heat": 2.4}, {"branch": 2, "at": "q = (3/11, 2/11, 1/11)", "equivalent_wavevectors": 48, "frequency_cm-1": 45, "speed_km_per_s": 2.5, "lifetime_ps": 22, "percent_of_heat": 1.9}, {"branch": 2, "at": "q = (2/11, 1/11, 0)", "equivalent_wavevectors": 24, "frequency_cm-1": 32, "speed_km_per_s": 2.6, "lifetime_ps": 36, "percent_of_heat": 1.7}], "heat_capacity_weighted_anharmonic_linewidth_percent_of_frequency": 2.2, "that_linewidth_without_four_phonon_scattering_percent": 0.7, "cubic_forces_at_classical_thermal_displacements_percent_of_harmonic": 30, "four_phonon_percent_of_heat_carrying_phonons_scattering": 27, "tunnelling_percent_of_conductivity": 3}, "structure": {"cell": {"a": 5.857}, "sites": [["Mg", "3c", 0, 0.5, 0.5], ["Zn", "1a", 0, 0, 0], ["Se", "4e", 0.2434, 0.2434, 0.2434]], "relaxed_in": "r²SCAN+rVV10", "starting_structure": "a calculated one from the Alexandria database"}, "ground_state": {"method": "r²SCAN+rVV10", "program": "dft", "energy_above_hull_meV_per_atom": 31, "magnetic_order": "none"}, "notes_on_the_results": {"notes": ["The conductivity would be 43% higher without four-phonon scattering, and 2% lower in the relaxation-time approximation.", "Our own correction for the longest sound waves, which phono3py's mesh samples poorly, gives 10% of the conductivity.", "A separate calculation of its harmonic spectrum, by frozen waves, found no imaginary mode at its own wavevectors."]}, "run_times": {"this_property": ["Drawing of randomly displaced supercells: 1 s on 4 vCPUs (AMD EPYC).", "r²SCAN+rVV10 single point, 56 runs: from 7 s (32 atoms, 2×2×2 k-mesh) to 19 s (40 atoms, 16 k-points) on 16 vCPUs (AMD EPYC), summing to 11 min.", "r²SCAN+rVV10 single point, 26 runs: from 12 s (24 atoms, 2×2×2 k-mesh) to 22 s (40 atoms, 4 k-points) on 4 vCPUs (AMD EPYC), summing to 7.9 min.", "r²SCAN DFPT permittivity and Born charges with their ground state (8 atoms, 5×5×5 k-mesh, 5×5×5 k-mesh for the density and further k-points of its own for the field's response): 39 s on 4 vCPUs (Intel Xeon Platinum 8259CL).", "phono3py and FourPhonon, phonon Boltzmann transport with three-phonon scattering and randomly sampled four-phonon processes, after a fit of force constants to given forces (8 atoms, 1,331 three-phonon q-points): 65 s on 16 vCPUs (Intel Xeon).", "Together these used 3.7 vCPU-hours."]}}